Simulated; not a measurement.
{"formula": "Tl3PmDy2S6", "space_group": "C2/m", "property": "electric field gradients and quadrupole couplings", "method": {"name": "r²SCAN+rVV10", "program": "our DFT code", "known_error": "In our tests on 74 crystals, 83 quadrupole couplings of various elements lay typically 10% from the measured ones, and within 25% four times in five, though small ones can be far off."}, "notes": ["The gradients are for atoms at rest. Vzz is the tensor's principal value of largest size. A coupling is the size of eQVzz/h, for the isotope's tabulated quadrupole moment Q (Stone, IAEA, INDC(NDS)-0833, 2021). A site's number counts its element's sites in the structure's order.", "Spin–orbit coupling is left out, which can move the gradients at and beside Tl. In our tests it moved some heavy elements' by next to nothing, and Bi's in Bi₂Se₃ by over half.", "We haven't compared a gradient at Tl1 and Tl2 with measurement, so the known error doesn't cover it.", "Any hyperfine field from the 4f moments of Pm and Dy is left out.", "The remaining notes are on the crystal's structure and ground state.", "Pm and Dy are calculated as trivalent, with their 4f electrons held in the core, so those moments and levels are left out. Their PAW files are pslibrary's, regenerated with an added f projector that was set by agreement with VASP.", "The gap in r²SCAN+rVV10 is typically 20 to 30% too narrow, by our tests.", "The ground state's values with spin–orbit coupling are our DFT code's without it, plus the changes that VASP finds in r²SCAN, since our DFT code can't add it with our PAW files that hold 4f electrons in the core."], "values": {"sites": {"Tl1": {"Vzz_1e21_V_per_m2": -7.65, "asymmetry": 0.17}, "Tl2": {"Vzz_1e21_V_per_m2": -7.33, "asymmetry": 0.15}, "Pm": {"Vzz_1e21_V_per_m2": null}, "Dy": {"Vzz_1e21_V_per_m2": null}, "S1": {"Vzz_1e21_V_per_m2": 1.02, "asymmetry": 0.18, "Vzz_axis": "at 57° to its shortest bond (to Dy)", "isotope": "33S", "quadrupole_coupling_size_MHz": 1.72, "highest_NQR_line_MHz": 0.863}, "S2": {"Vzz_1e21_V_per_m2": 1.13, "asymmetry": 0.11, "Vzz_axis": "at 56° to its shortest bond (to Dy)", "isotope": "33S", "quadrupole_coupling_size_MHz": 1.9, "highest_NQR_line_MHz": 0.951}}}, "structure": {"cell": {"a": 6.976, "b": 12.08, "c": 7.804, "beta": 107.33}, "sites": [["Tl", "2a", 0, 0, 0], ["Tl", "4g", 0, 0.3346, 0], ["Pm", "2d", 0, 0.5, 0.5], ["Dy", "4h", 0, 0.1667, 0.5], ["S", "4i", 0.226, 0, 0.7007], ["S", "8j", 0.238, 0.3295, 0.7024]], "relaxed_in": "r²SCAN+rVV10", "starting_structure": "a calculated one from the Alexandria database"}, "ground_state": {"method": "r²SCAN+rVV10", "program": "our DFT code", "energy_above_hull_meV_per_atom": 2, "magnetic_order_without_4f_moments": "none"}, "repeats": [{"of": "a calculation of field gradients", "report": ["Where the record gives no value, any figure that this repeat has for it isn't a value either.", "Electric field gradients at S, by VASP in r²SCAN+rVV10, for the crystal at rest. Vzz is the tensor's principal value of largest size, in 10²¹ V/m², and η its asymmetry. C_Q is the size of eQVzz/h, for ³³S, which has spin 3/2 and Q = −69.4 mb. Every atom is held where it was in our DFT code's calculation of the field gradients.", "S1: Vzz = +1.03 at 56° to its shortest bond (to Dy) and η = 0.21, so ³³S has C_Q = 1.73 MHz and its NQR line at 0.874 MHz.", "S2: Vzz = +1.14 at 55° to its shortest bond (to Dy) and η = 0.14, so ³³S has C_Q = 1.91 MHz and its NQR line at 0.958 MHz.", "Of these sites S2 counts, since its gradient is the largest.", "Vzz at other sites: Tl1 −4.92, Tl2 −4.56, Pm +4.47, Dy +2.06. Vzz at Pm and Dy is unsure, since the 4f electrons are frozen as a round shell, which leaves out their own gradient.", "Spin–orbit coupling is left out, which can move the gradients at and beside Tl.", "In our tests in r²SCAN, gradients of over 10²¹ V/m² differed between the two codes by 2.5% in the median, and by 14% or more at one site in ten.", "The f projector that our DFT code uses for Pm and Dy was set by agreement with VASP, so the two codes aren't wholly independent here.", "The number of sites follows from the structure, which the repeat holds, so it isn't checked."]}], "notes_on_the_results": {"notes": ["In 10²¹ V/m², Vzz comes out as +4.67 (asymmetry 0.18) at Pm and +2.88 (asymmetry 0.12) at Dy. That isn't given as a value, since the 4f electrons are frozen as a round shell, which leaves out their own gradient.", "By Löwdin's projections, S1's p orbital along the axis of Vzz holds 1.56 electrons, and the two across it 1.60 each on average; S2's p orbital along the axis of Vzz holds 1.56 electrons, and the two across it 1.60 each on average. These counts move charge from anions to cations, so they compare only between sites with like neighbours, and to about 0.03 electron. In our tests an imbalance of under 0.2 electron followed the gradient poorly."]}, "run_times": {"this_property": ["Our DFT code, r²SCAN+rVV10 single point with electric field gradients (12 atoms, 135 k-points): 10 s on 16 vCPUs (Intel Xeon).", "Our DFT code, r²SCAN+rVV10 single point (12 atoms, 135 k-points): 15 s on 16 vCPUs (Intel Xeon).", "Together these used 6.7 vCPU-minutes."]}}